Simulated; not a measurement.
{"formula": "Cs2LiMn(CN)6", "space_group": "C2/m", "property": "magnetic ground state among collinear orders", "method": {"name": "r²SCAN", "program": "dft", "known_error": "On insulators without a U in our tests, it told rightly whether a magnet has a net moment or is an antiferromagnet in 124 of 135, missed measured ordered moments by 0.4 μB on average, and gave an order to 9 of 22 that really have none. Its competing phases and elements may have used any of our builds. Put on one zero, their energies agreed within 0.13 meV per atom in nine of ten, but about one magnetic run in fifty ended in another state."}, "notes": ["The moments are spins alone, and a site's is that within a sphere whose radius is about 0.4 of its atom's shortest bond.", "The crystal's structure is within 0.1 Å of space group I4/m."], "caution": "Some of these results are doubtful; see the notes after them.", "values": {"magnetic_order": "ferromagnetic", "kind_of_order_is_decided_in_this_method": false, "net_moment_μB_per_formula_unit": 2.0, "magnetisation_T": 0.079, "site_moments_μB": {"Mn": 1.63}, "list_of_orders_from_another_structure_or_filling": [{"order": "spins opposed in 2/3 of the Mn–Mn pairs at 7.49 Å", "energy_meV_per_magnetic_atom": -160}, {"order": "spins opposed in half of the Mn–Mn pairs at 7.49 Å", "energy_meV_per_magnetic_atom": -23}, {"order": "parallel spins", "energy_meV_per_magnetic_atom": 0}, {"order": "no moments", "energy_meV_per_magnetic_atom": 1152}]}, "structure": {"cell": {"a": 10.523, "b": 10.662, "c": 7.438, "beta": 134.8}, "sites": [["Cs", "4g", 0, 0.2488, 0], ["Li", "2c", 0, 0, 0.5], ["Mn", "2d", 0, 0.5, 0.5], ["C", "4h", 0, 0.3162, 0.5], ["C", "4i", 0.2882, 0, 0.4458], ["C", "4i", 0.3403, 0, 0.1303], ["N", "4h", 0, 0.2069, 0.5], ["N", "4i", 0.1629, 0, 0.4139], ["N", "4i", 0.2474, 0, 0.9122]], "relaxed_in": "r²SCAN", "starting_structure": "a measured one from the Crystallography Open Database"}, "ground_state": {"method": "r²SCAN", "program": "dft", "energy_above_hull_meV_per_atom": 161}, "notes_on_the_results": {"notes": ["By their coarse meshes of k-points, the list's energies can be several meV off.", "The starting structure has space group Fm-3m with 16 atoms in the primitive cell.", "The magnetic order is undecided, since the lowest states are too close to rank with confidence.", "This is the lowest state found from 11 collinear starts and from another calculation's result. The list's distances and energies, per Mn, are from rougher runs with fewer k-points, on the structure to which parallel spins first relaxed. With the two compared states relaxed and with the full k-points, the best other state lies 0.2 meV per Mn higher. The two may differ in their structure, moments or orbitals as well as their order, so that needn't be a coupling of the spins, and the lead may be smaller. The gap depends on the order: in r²SCAN and on the same k-points, another state, with opposed spins and no net moment, has a gap that is 0.16 eV wider. In the list, the states at −23, 0 and +1152 are metals.", "Parallel spins end 220 meV per Mn lower from a later start than from an earlier one, which may come from another structure, other moments or another filling of the orbitals.", "The list is from before parallel spins reached their lowest state, so its energies needn't measure the coupling of the ground state's spins.", "Without a U, the gap in r²SCAN of a compound with moments on an open d shell can be several times too narrow.", "The search for the ground state also went on from the structure and moments of another calculation of this crystal, which had ended lower than its usual starts, and whose times aren't counted here."]}}